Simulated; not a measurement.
{"formula": "Ga2TeSeS", "space_group": "Cc", "property": "band gap under pressure", "method": {"name": "r²SCAN+rVV10, from cells of slightly less and more volume with the shape and atoms relaxed, at 0 K", "program": "dft", "known_error": "In our tests of r²SCAN on nine mostly stiff crystals without moments, the gap's dE/d ln V was on average 1.0 eV from the measured one and its dE/dP 7 meV per GPa, though a soft crystal's error per GPa can be many times that."}, "notes": ["The slopes leave out spin–orbit coupling, which can change them.", "The remaining notes are on the crystal's structure and ground state.", "The gap in r²SCAN+rVV10 is typically 20 to 30% too narrow, by our tests."], "caution": "Some of these results are doubtful; see the notes after them.", "values": {"gap_slope_with_pressure_meV_per_GPa": null, "gap_slope_with_log_volume_eV": null, "least_direct_gap_slope_with_log_volume_eV": null, "hydrostatic_bulk_modulus_GPa": 32.3}, "structure": {"cell": {"a": 11.7, "b": 6.903, "c": 7.631, "beta": 121.27}, "sites": [["Ga", "4a", 0, 0.0535, 0], ["Ga", "4a", 0.1623, 0.386, 0.5061], ["Te", "4a", 0.0105, 0.4183, 0.1072], ["Se", "4a", 0.3606, 0.412, 0.1233], ["S", "4a", 0.1977, 0.0896, 0.6377]], "relaxed_in": "r²SCAN+rVV10", "starting_structure": "a calculated one from the Open Quantum Materials Database"}, "ground_state": {"method": "r²SCAN+rVV10", "program": "dft", "energy_above_hull_meV_per_atom": 37, "band_gap_eV": 2.04, "band_gap_with_spin_orbit_eV": 1.96, "magnetic_order": "none"}, "notes_on_the_results": {"notes": ["With 2% less and more volume (steps of 0.02 in ln V), and the shape and atoms relaxed, the pressure changes by +0.68 and −0.61 GPa, which is a bulk modulus of 32.3 GPa. Each 1% of volume changes a by 0.36%, b by 0.41% and c by 0.22%, and the angles too.", "The r²SCAN+rVV10 gap changes by −32 meV when squeezed and by +1 meV when stretched. Those make no single slope. The squeezed side alone gives a dE/d ln V of 1.58 eV and the stretched side 0.07, and neither counts as a result.", "The least direct gap changes by −32 meV when squeezed and by +1 meV when stretched. Those make no single slope. The squeezed side alone gives a dE/d ln V of 1.58 eV and the stretched side 0.07, and neither counts as a result."]}, "run_times": {"this_property": ["r²SCAN+rVV10 relaxation in a fixed cell, 9 runs (10 atoms, 144 k-points): from 14 s (3 steps) to 32 s (5 steps) on 16 vCPUs (AMD EPYC), summing to 3.6 min.", "r²SCAN+rVV10 single point with band energies, 3 runs (10 atoms, 36 k-points): from 9 s to 10 s (both of those: bands at 50 k-points) on 16 vCPUs (AMD EPYC), summing to 29 s.", "Together these used 65 vCPU-minutes."]}}